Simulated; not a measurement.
{"material": "Cmcm Y₃Ge₄(001) on Fm-3m ZrB₁₂(100)", "family": "joints between two conductors", "design": {"substrate": "ZrB12", "film": "Y3Ge4", "fit": 1}, "method": "One abrupt interface between two stoichiometric slabs in vacuum, at 0 K, with the film strained to the substrate. Indices are on the axes of each space group's standard setting. Each crystal was relaxed beforehand in r²SCAN+rVV10 in VASP. The learned potential PET-MAD ranked its faces and endings, and with D3 chose the arrangement, and but for magnetic metals and some other magnets set the film's thinning and inner displacements and each slab's far face, which DFT holds as they are. r²SCAN+rVV10 in our DFT code (PAW, 480 eV, dipole correction) relaxed up to 6 Å on each side of the interface, and the same atoms of each slab alone, for up to three pairs of endings. The values are those of the pair with the highest work of separation less the cost of its two cuts, which is the potential's less what the bare slabs gain in DFT.", "check_against_measurements": {"summary": "The works were compared with published values for 30 pairs. The 6 pairs of solid elements, whose values rest on estimated surface energies, were 0.27 J/m² off (root mean square), but the 24 of a metal on a carbide, nitride or boride, mostly measured as liquid drops and then raised by 28% (the median by which the solid metals' calculated surface energies exceed their liquids' measured surface tensions), were 1.3 J/m² too high on average, and their differences hardly beat predicting none (1.15 against 1.26 J/m²). The work functions of 41 faces, nearly all of elements, were 0.31 eV off, and 0.11 eV too low on average. Works between other compounds, and the distance, are unchecked. About a fifth of the library was added after this comparison: most of its magnets, ordered alloys and semimetals, every crystal of over 24 atoms, and those with Pr, Nd or a noble gas.", "properties": {"work of separation": {"bar": "missed, with an error in a change of 1.18 J/m², against a bar of 0.45 and 1.44 for predicting no change", "least_change_taken_as_resolved": "1.45 J/m²"}, "contact potential": {"bar": "missed, with an error in a change of 0.41 eV, against a bar of 0.30 and 0.82 for predicting no change", "least_change_taken_as_resolved": "0.45 eV"}}}, "warnings": ["Nothing tests how far the two crystals would react in time, or whether this interface could be grown. Other faces, endings or oxygen contents can give very different values."], "substrate": {"formula": "ZrB12", "space_group": "Fm-3m", "lattice_lengths_A": [7.388, 7.388, 7.388], "face": "(100)", "cells_in_the_ending": 1, "outer_planes_before_relaxing": "B₄, B₄ at 1.2 Å, ZrB₄ at 2.4 Å", "on_the_relaxed_bare_face": "each element's outermost atom lies at a depth of 0.0 Å for B and 2.5 Å for Zr", "bare_work_function_eV": 4.84}, "film": {"formula": "Y3Ge4", "space_group": "Cmcm", "lattice_lengths_A": [4.066, 10.633, 14.208], "face": "(001)", "cells_in_the_ending": 1, "outer_planes_before_relaxing": "YGe, Ge at 1.5 Å, YGe at 3.0 Å", "on_the_relaxed_bare_face": "each element's outermost atom lies at a depth of 0.0 Å for Ge and 0.5 Å for Y", "note": "The lattice lengths are the unstrained crystal's, and the bare levels the strained film's.", "bare_work_function_eV": 4.02}, "fit": "5 cells of Y₃Ge₄(001) on 4 of ZrB₁₂(100), with [010] along [011], in 109.2 Å² and 226 atoms; the film is strained by +2.8% and −1.7% in the plane and −0.2% along its normal", "values": {"work_of_separation_J_per_m2": 2.6, "shortest_distance_across_A": 2.05, "contact_potential_eV": -0.83}, "standard_errors": {"work_of_separation_J_per_m2": 0.06, "contact_potential_eV": 0.49}, "definitions": {"work_of_separation_J_per_m2": "The energy to part the interface into two relaxed slabs, with the film still strained.", "shortest_distance_across_A": "The shortest distance between an atom of the substrate and one of the film.", "contact_potential_eV": "The film's work function less the substrate's, on the bare faces that join.", "standard_errors": "Rough allowances for tied endings, a field in a slab, charge in r²SCAN's bands or a semimetal's gap on the k-mesh. They aren't statistical, and leave out the method's own error."}, "search": ["the learned potential PET-MAD, with D3's dispersion, relaxed 48 placings of 6 pairs of endings, and has a work of separation of 2.72 J/m² for this one", "ZrB₁₂ ends, before relaxing and in one cell of its face, in B₄, B₄ at 1.2 Å, ZrB₄ at 2.4 Å", "Y₃Ge₄ ends, before relaxing and in one cell of its face, in YGe, Ge at 1.5 Å, YGe at 3.0 Å"], "other_endings": ["in the same DFT with Y₃Ge₄ ending in YGe, YGe at 2.2 Å, which ranks 0.04 J/m² behind: contact potential −1.80 eV and work of separation 2.47 J/m², with a bare work function of 3.04 eV for Y₃Ge₄ and Ge–B nearest across (its joined cell's furthest atom, of Ge, moved 0.95 Å; less sure, for the start of a reaction or of mixing)", "in the same DFT with Y₃Ge₄ ending in Ge, YGe at 1.5 Å, which ranks 0.30 J/m² behind: contact potential −0.51 eV and work of separation 2.22 J/m², with a bare work function of 4.34 eV for Y₃Ge₄ and Ge–B nearest across (its joined cell's furthest atom, of Ge, moved 1.41 Å; less sure, for a rearranged joined cell)", "another pair of endings ties with the first, in this ranking or in the potential's alone, so its values could have come first"], "bonding": "shortest distance across 2.05 Å (Ge–B, the film's atom first); contacts within 1.17 times their covalent radii and 0.7 Å of both atoms' shortest: Ge–B 12.8 per nm² at 2.05–2.38 Å, Y–B 25.6 per nm² at 2.59–3.11 Å", "structure": {"cell_A": [[-10.448, 0.0, 0.0], [-5.224, -10.448, 0.0], [0.0, 0.0, 38.4]], "symbols": "Zr B B B B B B B B B B B B Zr B B B B B B B B B B B B Zr B B B B B B B B B B B B Zr B B B B B B B B B B B B Zr B B B B B B B B B B B B Zr B B B B B B B B B B B B Zr B B B B B B B B B B B B Zr B B B B B B B B B B B B Zr B B B B B B B B B B B B Zr B B B B B B B B B B B B Zr B B B B B B B B B B B B Zr B B B B B B B B B B B B Y Ge Ge Y Ge Y Ge Y Ge Ge Y Ge Y Ge Y Ge Ge Y Ge Y Ge Y Ge Ge Y Ge Y Ge Y Ge Ge Y Ge Y Ge Y Ge Ge Y Ge Y Ge Y Ge Ge Y Ge Y Ge Y Ge Ge Y Ge Y Ge Y Ge Ge Y Ge Y Ge Y Ge Ge Y Ge Y Ge", "substrate_atoms": 156, "positions_from_the_learned_potential_A": [[-7.8, -2.67, 7.82], [-6.77, -4.95, 7.39], [-8.42, -5.15, 7.61], [-10.51, -2.07, 7.66], [-10.7, -3.7, 7.38], [-9.53, -4.33, 8.63], [-6.13, -0.92, 8.62], [-9.46, -0.99, 8.54], [-6.06, -4.39, 8.86], [-8.72, -3.52, 9.92], [-6.92, -1.73, 9.91], [-8.71, -1.74, 9.89], [-6.93, -3.52, 10.01], [-10.44, -5.22, 11.17], [-9.59, -2.6, 11.18], [-6.05, -2.58, 11.2], [-7.87, -4.4, 11.2], [-7.85, -0.86, 11.17], [-6.95, -1.73, 12.44], [-8.72, -3.5, 12.44], [-6.95, -3.5, 12.44], [-8.72, -1.73, 12.44], [-6.14, -0.86, 13.6], [-9.66, -4.45, 13.53], [-6.01, -4.42, 13.52], [-9.56, -0.88, 13.62], [-7.8, -2.41, 14.73], [-7.0, -4.93, 14.87], [-8.74, -4.98, 14.91], [-10.3, -1.83, 14.9], [-10.17, -3.59, 14.93], [-9.75, -4.65, 16.35], [-6.16, -0.88, 16.11], [-9.53, -0.94, 16.25], [-6.04, -4.38, 16.23], [-8.97, -3.76, 17.56], [-6.86, -1.82, 17.27], [-8.6, -2.1, 17.25], [-7.24, -3.46, 17.31], [-2.57, -2.67, 7.82], [-12.0, -4.95, 7.39], [-3.19, -5.15, 7.61], [-5.28, -2.07, 7.66], [-5.48, -3.7, 7.38], [-4.3, -4.33, 8.63], [-0.9, -0.92, 8.62], [-4.23, -0.99, 8.54], [-11.28, -4.39, 8.86], [-3.49, -3.52, 9.92], [-1.7, -1.73, 9.91], [-3.48, -1.74, 9.89], [-12.15, -3.52, 10.01], [-5.22, -5.22, 11.17], [-4.37, -2.6, 11.18], [-11.27, -2.58, 11.2], [-2.65, -4.4, 11.2], [-2.62, -0.86, 11.17], [-1.73, -1.73, 12.44], [-3.5, -3.5, 12.44], [-12.17, -3.5, 12.44], [-3.5, -1.73, 12.44], [-0.88, -0.92, 13.69], [-4.27, -4.27, 13.75], [-11.42, -4.29, 13.81], [-4.37, -0.89, 13.61], [-2.72, -2.36, 14.79], [-12.23, -5.5, 14.87], [-3.52, -5.46, 14.92], [-5.31, -1.77, 14.84], [-5.4, -3.45, 14.85], [-4.25, -4.11, 16.0], [-0.9, -0.95, 16.06], [-4.43, -0.87, 16.06], [-11.42, -4.35, 15.91], [-3.27, -3.17, 17.16], [-1.95, -1.84, 17.11], [-3.62, -1.55, 17.31], [-12.04, -3.47, 17.15], [-7.8, -7.89, 7.82], [-6.77, -10.17, 7.39], [-8.42, -10.38, 7.61], [-10.51, -7.29, 7.66], [-10.7, -8.92, 7.38], [-9.53, -9.56, 8.63], [-6.13, -6.14, 8.62], [-9.46, -6.21, 8.54], [-6.06, -9.61, 8.86], [-8.72, -8.75, 9.92], [-6.92, -6.96, 9.91], [-8.71, -6.97, 9.89], [-6.93, -8.74, 10.01], [-10.44, -10.44, 11.17], [-9.59, -7.82, 11.18], [-6.05, -7.8, 11.2], [-7.87, -9.63, 11.2], [-7.85, -6.08, 11.17], [-6.95, -6.95, 12.44], [-8.72, -8.72, 12.44], [-6.95, -8.72, 12.44], [-8.72, -6.95, 12.44], [-6.2, -6.17, 13.83], [-9.6, -9.56, 13.61], [-6.1, -9.53, 13.68], [-9.5, -6.17, 13.74], [-7.96, -8.09, 14.79], [-7.01, -10.44, 14.86], [-8.71, -10.45, 14.85], [-10.6, -7.0, 14.85], [-10.53, -8.68, 14.83], [-9.66, -9.58, 16.06], [-6.2, -6.11, 15.88], [-9.48, -6.33, 16.0], [-6.12, -9.5, 16.05], [-8.85, -8.9, 17.31], [-6.82, -6.98, 17.14], [-8.5, -7.28, 17.16], [-7.18, -8.61, 17.11], [-13.02, -7.89, 7.82], [-12.0, -10.17, 7.39], [-13.64, -10.38, 7.61], [-5.28, -7.29, 7.66], [-5.48, -8.92, 7.38], [-14.75, -9.56, 8.63], [-11.35, -6.14, 8.62], [-4.23, -6.21, 8.54], [-11.28, -9.61, 8.86], [-13.94, -8.75, 9.92], [-12.15, -6.96, 9.91], [-3.48, -6.97, 9.89], [-12.15, -8.74, 10.01], [-15.67, -10.44, 11.17], [-4.37, -7.82, 11.18], [-11.27, -7.8, 11.2], [-13.09, -9.63, 11.2], [-13.07, -6.08, 11.17], [-12.17, -6.95, 12.44], [-13.95, -8.72, 12.44], [-12.17, -8.72, 12.44], [-3.5, -6.95, 12.44], [-11.25, -6.04, 13.53], [-14.79, -9.57, 13.62], [-11.36, -9.59, 13.59], [-4.44, -5.99, 13.53], [-13.01, -8.02, 14.73], [-12.27, -10.45, 14.86], [-13.95, -10.45, 14.92], [-4.94, -6.86, 14.92], [-5.08, -8.62, 14.9], [-14.76, -9.51, 16.25], [-11.27, -6.09, 16.22], [-4.54, -5.78, 16.35], [-11.39, -9.57, 16.1], [-13.83, -8.34, 17.24], [-12.46, -7.0, 17.3], [-3.75, -6.68, 17.55], [-12.09, -8.63, 17.27], [-8.43, -4.16, 30.96], [-6.25, -2.07, 31.02], [-7.74, -2.07, 28.98], [-5.54, -4.16, 28.8], [-3.79, -6.25, 27.43], [-7.25, -2.07, 26.06], [-5.05, -4.15, 25.87], [-4.31, -2.07, 23.88], [-6.68, -4.18, 23.87], [-5.0, -4.22, 21.88], [-7.28, -2.14, 21.68], [-13.31, -6.37, 19.43], [-5.18, -4.38, 18.69], [-7.77, -1.24, 19.03], [-3.21, -2.07, 30.96], [-6.25, -10.43, 31.02], [-7.74, -10.43, 28.98], [-10.76, -2.07, 28.8], [-9.02, -4.16, 27.43], [-7.25, -10.43, 26.06], [-10.28, -2.06, 25.87], [-14.76, -10.43, 23.88], [-1.46, -2.09, 23.87], [-10.32, -2.18, 21.94], [-7.31, -10.44, 21.6], [-8.08, -4.07, 19.43], [-10.54, -2.03, 18.92], [-2.48, -0.0, 18.52], [-13.65, -10.43, 30.96], [-11.47, -8.34, 31.02], [-12.97, -8.34, 28.98], [-10.76, -10.43, 28.8], [-3.79, -2.07, 27.43], [-12.48, -8.34, 26.06], [-10.28, -10.42, 25.87], [-9.53, -8.34, 23.88], [-6.68, -0.0, 23.87], [-10.34, -10.43, 21.89], [-12.5, -8.29, 21.67], [-4.13, -2.1, 20.63], [-10.53, -10.44, 18.53], [-13.0, -9.2, 19.03], [-8.43, -8.34, 30.96], [-6.25, -6.25, 31.02], [-7.74, -6.25, 28.98], [-5.54, -8.34, 28.8], [-14.24, -10.43, 27.43], [-7.25, -6.25, 26.06], [-5.05, -8.33, 25.87], [-4.31, -6.25, 23.88], [-6.68, -8.36, 23.87], [-5.1, -8.25, 21.94], [-7.26, -6.23, 21.72], [-14.69, -10.44, 20.89], [-5.32, -8.41, 18.91], [-7.53, -6.49, 18.99], [-3.21, -6.25, 30.96], [-11.47, -4.16, 31.02], [-2.52, -4.16, 28.98], [-10.76, -6.25, 28.8], [-9.02, -8.34, 27.43], [-12.48, -4.16, 26.06], [-10.28, -6.24, 25.87], [-9.53, -4.16, 23.88], [-11.9, -6.27, 23.87], [-10.22, -6.2, 21.88], [-12.49, -4.2, 21.73], [-9.34, -8.31, 20.61], [-10.4, -5.99, 18.66], [-2.31, -3.95, 19.0]], "relaxed_positions_A": [[-7.8, -2.67, 7.82], [-6.77, -4.95, 7.39], [-8.42, -5.15, 7.61], [-10.51, -2.07, 7.66], [-10.7, -3.7, 7.38], [-9.53, -4.33, 8.63], [-6.13, -0.92, 8.62], [-9.46, -0.99, 8.54], [-6.06, -4.39, 8.86], [-8.72, -3.52, 9.92], [-6.92, -1.73, 9.91], [-8.71, -1.74, 9.89], [-6.93, -3.52, 10.01], [-10.44, -5.22, 11.17], [-9.59, -2.6, 11.18], [-6.05, -2.58, 11.2], [-7.87, -4.4, 11.2], [-7.85, -0.86, 11.17], [-6.95, -1.73, 12.44], [-8.72, -3.5, 12.44], [-6.95, -3.5, 12.44], [-8.72, -1.73, 12.44], [-6.14, -0.87, 13.62], [-9.62, -4.4, 13.56], [-6.09, -4.36, 13.58], [-9.56, -0.87, 13.62], [-7.78, -2.48, 14.71], [-7.05, -5.01, 14.89], [-8.77, -5.03, 14.95], [-10.29, -1.83, 14.9], [-10.18, -3.59, 14.94], [-9.77, -4.67, 16.41], [-6.17, -0.88, 16.14], [-9.56, -0.93, 16.28], [-6.06, -4.36, 16.22], [-8.97, -3.76, 17.6], [-6.86, -1.83, 17.32], [-8.64, -2.09, 17.26], [-7.26, -3.43, 17.23], [-2.57, -2.67, 7.82], [-12.0, -4.95, 7.39], [-3.19, -5.15, 7.61], [-5.28, -2.07, 7.66], [-5.48, -3.7, 7.38], [-4.3, -4.33, 8.63], [-0.9, -0.92, 8.62], [-4.23, -0.99, 8.54], [-11.28, -4.39, 8.86], [-3.49, -3.52, 9.92], [-1.7, -1.73, 9.91], [-3.48, -1.74, 9.89], [-12.15, -3.52, 10.01], [-5.22, -5.22, 11.17], [-4.37, -2.6, 11.18], [-11.27, -2.58, 11.2], [-2.65, -4.4, 11.2], [-2.62, -0.86, 11.17], [-1.73, -1.73, 12.44], [-3.5, -3.5, 12.44], [-12.17, -3.5, 12.44], [-3.5, -1.73, 12.44], [-0.88, -0.92, 13.7], [-4.31, -4.3, 13.68], [-11.4, -4.3, 13.79], [-4.37, -0.89, 13.62], [-2.74, -2.42, 14.79], [-12.28, -5.42, 14.89], [-3.55, -5.4, 14.95], [-5.29, -1.75, 14.86], [-5.31, -3.43, 14.86], [-4.28, -4.1, 16.08], [-0.92, -0.95, 16.04], [-4.44, -0.86, 16.11], [-11.42, -4.34, 15.93], [-3.29, -3.14, 17.21], [-1.96, -1.83, 17.12], [-3.65, -1.53, 17.41], [-12.05, -3.46, 17.16], [-7.8, -7.89, 7.82], [-6.77, -10.17, 7.39], [-8.42, -10.38, 7.61], [-10.51, -7.29, 7.66], [-10.7, -8.92, 7.38], [-9.53, -9.56, 8.63], [-6.13, -6.14, 8.62], [-9.46, -6.21, 8.54], [-6.06, -9.61, 8.86], [-8.72, -8.75, 9.92], [-6.92, -6.96, 9.91], [-8.71, -6.97, 9.89], [-6.93, -8.74, 10.01], [-10.44, -10.44, 11.17], [-9.59, -7.82, 11.18], [-6.05, -7.8, 11.2], [-7.87, -9.63, 11.2], [-7.85, -6.08, 11.17], [-6.95, -6.95, 12.44], [-8.72, -8.72, 12.44], [-6.95, -8.72, 12.44], [-8.72, -6.95, 12.44], [-6.18, -6.15, 13.81], [-9.59, -9.56, 13.62], [-6.1, -9.53, 13.69], [-9.54, -6.14, 13.68], [-7.98, -8.03, 14.8], [-7.04, -10.44, 14.86], [-8.73, -10.44, 14.87], [-10.52, -7.02, 14.86], [-10.51, -8.7, 14.86], [-9.66, -9.59, 16.12], [-6.2, -6.11, 15.92], [-9.5, -6.34, 16.07], [-6.14, -9.49, 16.05], [-8.87, -8.91, 17.41], [-6.82, -6.98, 17.16], [-8.51, -7.3, 17.2], [-7.18, -8.61, 17.13], [-13.02, -7.89, 7.82], [-12.0, -10.17, 7.39], [-13.64, -10.38, 7.61], [-5.28, -7.29, 7.66], [-5.48, -8.92, 7.38], [-14.75, -9.56, 8.63], [-11.35, -6.14, 8.62], [-4.23, -6.21, 8.54], [-11.28, -9.61, 8.86], [-13.94, -8.75, 9.92], [-12.15, -6.96, 9.91], [-3.48, -6.97, 9.89], [-12.15, -8.74, 10.01], [-15.67, -10.44, 11.17], [-4.37, -7.82, 11.18], [-11.27, -7.8, 11.2], [-13.09, -9.63, 11.2], [-13.07, -6.08, 11.17], [-12.17, -6.95, 12.44], [-13.95, -8.72, 12.44], [-12.17, -8.72, 12.44], [-3.5, -6.95, 12.44], [-11.32, -6.1, 13.59], [-14.79, -9.57, 13.62], [-11.36, -9.58, 13.6], [-4.39, -6.04, 13.56], [-13.0, -7.95, 14.7], [-12.28, -10.44, 14.88], [-13.96, -10.44, 14.93], [-4.95, -6.86, 14.94], [-5.06, -8.62, 14.9], [-14.78, -9.52, 16.28], [-11.29, -6.09, 16.22], [-4.54, -5.78, 16.4], [-11.39, -9.56, 16.14], [-13.85, -8.35, 17.26], [-12.49, -7.01, 17.22], [-3.75, -6.68, 17.6], [-12.08, -8.62, 17.33], [-8.5, -4.16, 31.02], [-6.32, -2.08, 31.08], [-7.81, -2.08, 29.04], [-5.6, -4.17, 28.86], [-3.86, -6.25, 27.49], [-7.32, -2.08, 26.12], [-5.12, -4.16, 25.93], [-4.38, -2.08, 23.94], [-6.75, -4.19, 23.94], [-5.11, -4.24, 21.93], [-7.38, -2.15, 21.73], [-13.52, -6.34, 19.58], [-5.27, -4.06, 18.76], [-7.82, -1.24, 19.07], [-3.27, -2.07, 31.02], [-6.32, -10.44, 31.08], [-7.81, -10.44, 29.04], [-10.83, -2.08, 28.86], [-9.09, -4.16, 27.49], [-7.32, -10.44, 26.12], [-10.34, -2.07, 25.93], [-14.82, -10.44, 23.94], [-1.52, -2.1, 23.94], [-10.41, -2.19, 21.98], [-7.36, -10.45, 21.68], [-8.3, -4.11, 19.59], [-10.58, -2.06, 18.99], [-2.47, -0.0, 18.54], [-13.72, -10.43, 31.02], [-11.54, -8.35, 31.08], [-13.03, -8.35, 29.04], [-10.83, -10.44, 28.86], [-3.86, -2.07, 27.49], [-12.55, -8.35, 26.12], [-10.34, -10.43, 25.93], [-9.6, -8.35, 23.94], [-6.75, -0.01, 23.94], [-10.45, -10.44, 21.94], [-12.6, -8.3, 21.74], [-4.18, -2.08, 20.77], [-10.54, -10.45, 18.69], [-13.04, -9.19, 19.08], [-8.5, -8.34, 31.02], [-6.32, -6.26, 31.08], [-7.81, -6.26, 29.04], [-5.6, -8.35, 28.86], [-14.31, -10.43, 27.49], [-7.32, -6.26, 26.12], [-5.12, -8.34, 25.93], [-4.38, -6.26, 23.94], [-6.75, -8.37, 23.94], [-5.18, -8.25, 21.98], [-7.36, -6.25, 21.75], [-14.76, -10.44, 20.95], [-5.35, -8.39, 18.99], [-7.5, -6.42, 19.0], [-3.27, -6.25, 31.02], [-11.54, -4.17, 31.08], [-2.59, -4.17, 29.04], [-10.83, -6.26, 28.86], [-9.09, -8.34, 27.49], [-12.55, -4.17, 26.12], [-10.34, -6.25, 25.93], [-9.6, -4.17, 23.94], [-11.97, -6.28, 23.94], [-10.34, -6.21, 21.92], [-12.58, -4.2, 21.75], [-9.39, -8.37, 20.77], [-10.49, -6.41, 18.77], [-2.29, -4.02, 19.01]], "largest_force_eV_per_A": 0.072}, "run_times": ["structure search with the learned potential PET-MAD and D3 (226 atoms): 617 s on 16 vCPUs (AMD EPYC).", "r²SCAN+rVV10 relaxation of a slab in our DFT code, 7 runs (70 to 226 atoms): 57 to 886 s each on 16 vCPUs (Intel Xeon).", "r²SCAN+rVV10 single point of a slab in our DFT code, 3 runs (226 atoms): 177 to 300 s each on 60 vCPUs (AMD EPYC, Intel Xeon).", "r²SCAN+rVV10 single point of a slab in our DFT code, 4 runs (70 to 156 atoms): 45 to 225 s each on 16 vCPUs (Intel Xeon)."]}